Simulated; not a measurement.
{"series": "recombinative desorption, as the cover of the other sites changes (reaction: H* + H* → H₂(g); crystal: Si; face: (001)-2×1; a guest atom: with one C atom just under the site; at neighbouring atoms of two dimers in one row (Si–H and Si–H))", "what_changes": "the cover of the other sites", "about": "These values are gathered from the members' own records, and the series may have further members that aren't given here. A pair of members is compared in the methods that have both. The methods disagree on it if two put it in opposite orders, each by more than any stated margin, and it's otherwise too close to tell if one is within that margin. Signs are counted likewise. A percentage is null where the mean size is within the margin. Agreement between methods doesn't show that they're right.", "quantities": [{"quantity": "the barrier from the lowest earlier minimum on the surface to the saddle, in eV", "methods_and_checks": [{"for": ["H"], "about": "Plane-wave PAW DFT on slabs in the DFT code, with no zero-point terms. A learned potential proposed the structures, r²SCAN+rVV10 converged them, and any other method is a single point on those. This sort of step missed our check against measurements. Against 6 measured barriers to the desorption of H₂ from Si, Ge and diamond, and of HCl and HBr from Ge, with zero-point terms added and the lowest of our mechanisms for each, r²SCAN+rVV10 was off by 0.33 eV on average (15% of their mean size), and too high in 4. On the same structures the error was 0.34 eV (15%) in HSE06-D3(BJ), 0.43 eV (19%) in rev-vdW-DF2, 0.49 eV (21%) in RPBE. Of 8 differences over 0.3 eV between those cases, r²SCAN+rVV10 had the right sign in 8, and was off by 0.63 eV (39%) on average. Most of the references rest on desorption peaks with an assumed prefactor, and are uncertain by about 15%. The largest misses, on diamond, are each for one mechanism. RPBE has no dispersion term, so can put a state that dispersion binds, as it does a large adsorbed molecule, far too high. The methods' agreement is therefore also counted without it. A value “on a cluster” is a hybrid's on the slab, corrected to the named method on a cluster that is cut from it, and so isn't independent of that hybrid's."}, {"for": ["none"], "about": "Plane-wave PAW DFT on slabs in the DFT code, with no zero-point terms. A learned potential proposed the structures, r²SCAN+rVV10 converged them, and any other method is a single point on those. This sort of step missed our check against measurements. Against 6 measured barriers to the desorption of H₂ from Si, Ge and diamond, and of HCl and HBr from Ge, with zero-point terms added and the lowest of our mechanisms for each, r²SCAN+rVV10 was off by 0.33 eV on average (15% of their mean size), and too high in 4. On the same structures the error was 0.34 eV (15%) in HSE06-D3(BJ), 0.43 eV (19%) in rev-vdW-DF2, 0.49 eV (21%) in RPBE. Of 8 differences over 0.3 eV between those cases, r²SCAN+rVV10 had the right sign in 8, and was off by 0.63 eV (39%) on average. Most of the references rest on desorption peaks with an assumed prefactor, and are uncertain by about 15%. The largest misses, on diamond, are each for one mechanism. RPBE has no dispersion term, so can put a state that dispersion binds, as it does a large adsorbed molecule, far too high. The methods' agreement is therefore also counted without it."}], "members": [{"member": "H", "r²SCAN+rVV10": 2.71, "CCSD(T) on a cluster": 3.1, "HSE06-D3(BJ)": 2.73, "rev-vdW-DF2": 2.47, "RPBE": 2.51, "ωB97M-V": 3.29}, {"member": "none", "note": "Its own record lists a doubt. In one of its states a bare dimer is flat, and the methods disagree on what that costs.", "r²SCAN+rVV10": 2.69, "HSE06-D3(BJ)": 2.72, "rev-vdW-DF2": 2.48, "RPBE": 2.52}], "agreement": {"margin": 0.03, "all methods but CCSD(T) on a cluster and RPBE": {"on_each_member's_sign": {"agree": 2, "disagree": 0}, "on_each_pair's_order": {"agree": 0, "disagree": 0, "too_close_to_tell": 1}}, "all methods": {"on_each_member's_sign": {"agree": 2, "disagree": 0}, "on_each_pair's_order": {"agree": 0, "disagree": 0, "too_close_to_tell": 1}}, "HSE06-D3(BJ) against r²SCAN+rVV10": {"on_each_member's_sign": {"agree": 2, "disagree": 0}, "on_each_pair's_order": {"agree": 0, "disagree": 0, "too_close_to_tell": 1}, "mean_difference": 0.025, "mean_absolute_difference_as_percent_of_the_mean_size": 0.9, "mean_absolute_difference_in_changes_between_members_as_percent_of_their_mean_size": null}, "rev-vdW-DF2 against r²SCAN+rVV10": {"on_each_member's_sign": {"agree": 2, "disagree": 0}, "on_each_pair's_order": {"agree": 0, "disagree": 0, "too_close_to_tell": 1}, "mean_difference": -0.225, "mean_absolute_difference_as_percent_of_the_mean_size": 8.3, "mean_absolute_difference_in_changes_between_members_as_percent_of_their_mean_size": null}, "RPBE against r²SCAN+rVV10": {"on_each_member's_sign": {"agree": 2, "disagree": 0}, "on_each_pair's_order": {"agree": 0, "disagree": 0, "too_close_to_tell": 1}, "mean_difference": -0.185, "mean_absolute_difference_as_percent_of_the_mean_size": 6.9, "mean_absolute_difference_in_changes_between_members_as_percent_of_their_mean_size": null}}}, {"quantity": "the largest rise on the whole way from the reactants to the products, any desorption included, in eV", "methods_and_checks": [{"for": ["H"], "about": "Plane-wave PAW DFT on slabs in the DFT code, with no zero-point terms. A learned potential proposed the structures, r²SCAN+rVV10 converged them, and any other method is a single point on those. This sort of step missed our check against measurements. Against 6 measured barriers to the desorption of H₂ from Si, Ge and diamond, and of HCl and HBr from Ge, with zero-point terms added and the lowest of our mechanisms for each, r²SCAN+rVV10 was off by 0.33 eV on average (15% of their mean size), and too high in 4. On the same structures the error was 0.34 eV (15%) in HSE06-D3(BJ), 0.43 eV (19%) in rev-vdW-DF2, 0.49 eV (21%) in RPBE. Of 8 differences over 0.3 eV between those cases, r²SCAN+rVV10 had the right sign in 8, and was off by 0.63 eV (39%) on average. Most of the references rest on desorption peaks with an assumed prefactor, and are uncertain by about 15%. The largest misses, on diamond, are each for one mechanism. RPBE has no dispersion term, so can put a state that dispersion binds, as it does a large adsorbed molecule, far too high. The methods' agreement is therefore also counted without it. A value “on a cluster” is a hybrid's on the slab, corrected to the named method on a cluster that is cut from it, and so isn't independent of that hybrid's."}, {"for": ["none"], "about": "Plane-wave PAW DFT on slabs in the DFT code, with no zero-point terms. A learned potential proposed the structures, r²SCAN+rVV10 converged them, and any other method is a single point on those. This sort of step missed our check against measurements. Against 6 measured barriers to the desorption of H₂ from Si, Ge and diamond, and of HCl and HBr from Ge, with zero-point terms added and the lowest of our mechanisms for each, r²SCAN+rVV10 was off by 0.33 eV on average (15% of their mean size), and too high in 4. On the same structures the error was 0.34 eV (15%) in HSE06-D3(BJ), 0.43 eV (19%) in rev-vdW-DF2, 0.49 eV (21%) in RPBE. Of 8 differences over 0.3 eV between those cases, r²SCAN+rVV10 had the right sign in 8, and was off by 0.63 eV (39%) on average. Most of the references rest on desorption peaks with an assumed prefactor, and are uncertain by about 15%. The largest misses, on diamond, are each for one mechanism. RPBE has no dispersion term, so can put a state that dispersion binds, as it does a large adsorbed molecule, far too high. The methods' agreement is therefore also counted without it."}], "members": [{"member": "H", "r²SCAN+rVV10": 2.71, "CCSD(T) on a cluster": 3.1, "HSE06-D3(BJ)": 2.73, "rev-vdW-DF2": 2.47, "RPBE": 2.51, "ωB97M-V": 3.29}, {"member": "none", "note": "Its own record lists a doubt. In one of its states a bare dimer is flat, and the methods disagree on what that costs.", "r²SCAN+rVV10": 2.69, "HSE06-D3(BJ)": 2.72, "rev-vdW-DF2": 2.48, "RPBE": 2.52}], "agreement": {"margin": 0.03, "all methods but CCSD(T) on a cluster and RPBE": {"on_each_member's_sign": {"agree": 2, "disagree": 0}, "on_each_pair's_order": {"agree": 0, "disagree": 0, "too_close_to_tell": 1}}, "all methods": {"on_each_member's_sign": {"agree": 2, "disagree": 0}, "on_each_pair's_order": {"agree": 0, "disagree": 0, "too_close_to_tell": 1}}, "HSE06-D3(BJ) against r²SCAN+rVV10": {"on_each_member's_sign": {"agree": 2, "disagree": 0}, "on_each_pair's_order": {"agree": 0, "disagree": 0, "too_close_to_tell": 1}, "mean_difference": 0.025, "mean_absolute_difference_as_percent_of_the_mean_size": 0.9, "mean_absolute_difference_in_changes_between_members_as_percent_of_their_mean_size": null}, "rev-vdW-DF2 against r²SCAN+rVV10": {"on_each_member's_sign": {"agree": 2, "disagree": 0}, "on_each_pair's_order": {"agree": 0, "disagree": 0, "too_close_to_tell": 1}, "mean_difference": -0.225, "mean_absolute_difference_as_percent_of_the_mean_size": 8.3, "mean_absolute_difference_in_changes_between_members_as_percent_of_their_mean_size": null}, "RPBE against r²SCAN+rVV10": {"on_each_member's_sign": {"agree": 2, "disagree": 0}, "on_each_pair's_order": {"agree": 0, "disagree": 0, "too_close_to_tell": 1}, "mean_difference": -0.185, "mean_absolute_difference_as_percent_of_the_mean_size": 6.9, "mean_absolute_difference_in_changes_between_members_as_percent_of_their_mean_size": null}}}, {"quantity": "the reaction energy, in eV", "methods_and_checks": [{"for": ["H"], "about": "Plane-wave PAW DFT on slabs in the DFT code, with no zero-point terms. A learned potential proposed the structures, r²SCAN+rVV10 converged them, and any other method is a single point on those. This sort of step missed our check against measurements. Against 6 measured barriers to the desorption of H₂ from Si, Ge and diamond, and of HCl and HBr from Ge, with zero-point terms added and the lowest of our mechanisms for each, r²SCAN+rVV10 was off by 0.33 eV on average (15% of their mean size), and too high in 4. On the same structures the error was 0.34 eV (15%) in HSE06-D3(BJ), 0.43 eV (19%) in rev-vdW-DF2, 0.49 eV (21%) in RPBE. Of 8 differences over 0.3 eV between those cases, r²SCAN+rVV10 had the right sign in 8, and was off by 0.63 eV (39%) on average. Most of the references rest on desorption peaks with an assumed prefactor, and are uncertain by about 15%. The largest misses, on diamond, are each for one mechanism. RPBE has no dispersion term, so can put a state that dispersion binds, as it does a large adsorbed molecule, far too high. The methods' agreement is therefore also counted without it. A value “on a cluster” is a hybrid's on the slab, corrected to the named method on a cluster that is cut from it, and so isn't independent of that hybrid's."}, {"for": ["none"], "about": "Plane-wave PAW DFT on slabs in the DFT code, with no zero-point terms. A learned potential proposed the structures, r²SCAN+rVV10 converged them, and any other method is a single point on those. This sort of step missed our check against measurements. Against 6 measured barriers to the desorption of H₂ from Si, Ge and diamond, and of HCl and HBr from Ge, with zero-point terms added and the lowest of our mechanisms for each, r²SCAN+rVV10 was off by 0.33 eV on average (15% of their mean size), and too high in 4. On the same structures the error was 0.34 eV (15%) in HSE06-D3(BJ), 0.43 eV (19%) in rev-vdW-DF2, 0.49 eV (21%) in RPBE. Of 8 differences over 0.3 eV between those cases, r²SCAN+rVV10 had the right sign in 8, and was off by 0.63 eV (39%) on average. Most of the references rest on desorption peaks with an assumed prefactor, and are uncertain by about 15%. The largest misses, on diamond, are each for one mechanism. RPBE has no dispersion term, so can put a state that dispersion binds, as it does a large adsorbed molecule, far too high. The methods' agreement is therefore also counted without it."}], "members": [{"member": "H", "r²SCAN+rVV10": 2.37, "HSE06-D3(BJ)": 2.42, "rev-vdW-DF2": 2.28, "RPBE": 2.12, "ωB97M-V": 2.79}, {"member": "none", "note": "Its own record lists a doubt. In one of its states a bare dimer is flat, and the methods disagree on what that costs.", "r²SCAN+rVV10": 2.24, "HSE06-D3(BJ)": 2.27, "rev-vdW-DF2": 2.07, "RPBE": 1.96}], "agreement": {"margin": 0.03, "all methods but RPBE": {"on_each_member's_sign": {"agree": 2, "disagree": 0}, "on_each_pair's_order": {"agree": 1, "disagree": 0}}, "all methods": {"on_each_member's_sign": {"agree": 2, "disagree": 0}, "on_each_pair's_order": {"agree": 1, "disagree": 0}}, "HSE06-D3(BJ) against r²SCAN+rVV10": {"on_each_member's_sign": {"agree": 2, "disagree": 0}, "on_each_pair's_order": {"agree": 1, "disagree": 0}, "mean_difference": 0.04, "mean_absolute_difference_as_percent_of_the_mean_size": 1.7, "mean_absolute_difference_in_changes_between_members_as_percent_of_their_mean_size": 15.4}, "rev-vdW-DF2 against r²SCAN+rVV10": {"on_each_member's_sign": {"agree": 2, "disagree": 0}, "on_each_pair's_order": {"agree": 1, "disagree": 0}, "mean_difference": -0.13, "mean_absolute_difference_as_percent_of_the_mean_size": 5.6, "mean_absolute_difference_in_changes_between_members_as_percent_of_their_mean_size": 61.5}, "RPBE against r²SCAN+rVV10": {"on_each_member's_sign": {"agree": 2, "disagree": 0}, "on_each_pair's_order": {"agree": 1, "disagree": 0}, "mean_difference": -0.265, "mean_absolute_difference_as_percent_of_the_mean_size": 11.5, "mean_absolute_difference_in_changes_between_members_as_percent_of_their_mean_size": 23.1}}}]}